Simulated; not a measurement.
{"formula": "Na2NiCrF7", "space_group": "Imma", "property": "lattice thermal conductivity", "of": {"temperature_K": 300}, "method": {"name": "harmonic phonons by finite displacements in r²SCAN+U", "program": "Our DFT code for the forces and phonopy 4.13 for the interpolation, with our own scripts for the force constants and sums", "known_error": "In our tests of r²SCAN, 11 of 136 crystals with a measured structure had an imaginary mode, and in 7 crystals whose lowest mode was at 20i to 73i cm⁻¹, VASP's lay within 9 cm⁻¹ of it."}, "notes": ["Wavevectors q are in the reciprocal axes of the conventional cell. After ≡ comes the shortest equivalent one.", "The remaining notes are on the crystal's structure and ground state.", "In our tests on five chlorides and bromides, the gap in r²SCAN with a U was up to 1.5 eV too narrow. We have tested no fluoride, whose gap may be several eV too narrow.", "r²SCAN+U can choose the wrong magnetic order, or give one to a crystal that really has none."], "caution": "Some of these results are doubtful; see the notes after them.", "values": {"conductivity_W_per_m_K": null}, "structure": {"cell": {"a": 7.161, "b": 10.209, "c": 7.404}, "sites": [["Na", "4a", 0, 0, 0], ["Na", "4c", 0.25, 0.25, 0.25], ["Ni", "4d", 0.25, 0.25, 0.75], ["Cr", "4b", 0, 0, 0.5], ["F", "4e", 0, 0.25, 0.8576], ["F", "8h", 0, 0.0899, 0.2708], ["F", "16j", 0.1989, 0.1156, 0.5615]], "relaxed_in": "r²SCAN+U (U = 2.4 eV on Ni and 1 eV on Cr)", "starting_structure": "a measured one from the Crystallography Open Database"}, "ground_state": {"method": "r²SCAN+U", "program": "our DFT code", "energy_above_hull_meV_per_atom": 2, "magnetic_order": "ferrimagnetic", "kind_of_order_is_decided_in_this_method": false}, "notes_on_the_results": {"notes": ["No conductivity was calculated, since the Boltzmann equation needs every phonon to be real.", "There are imaginary modes at 2 of the 5 wavevectors that were calculated. The lowest calculated mode is 38i cm⁻¹ at the zone-boundary point q = (0, 0, 1) ≡ (0, 1, 0). It has 52% of its kinetic energy on Na and 42% on F. Na moves furthest. So the crystal would distort at 0 K, unless zero-point motion prevents it. Heat can make such a structure stable, which harmonic phonons can't show.", "The remaining notes are on the crystal's structure and ground state.", "The magnetic order is undecided, since the lowest states are too close to rank with confidence."]}, "run_times": {"this_property": ["Our DFT code, r²SCAN+U single point (22 atoms, 4×4×4 k-mesh, spin-polarised): 36 s on 4 vCPUs (AMD EPYC).", "Our DFT code, r²SCAN+U single point, 92 runs (spin-polarised): from 20 s (22 atoms, 4×4×4 k-mesh) to 64 s (44 atoms, 32 k-points) on 16 vCPUs, summing to 64 min.", "Our DFT code, PBEsol+U single point (22 atoms, 45 k-points, spin-polarised): 18 s on 4 vCPUs (AMD EPYC).", "Our DFT code, PBEsol+U single point (22 atoms, 144 k-points, spin-polarised): 14 s on 16 vCPUs (AMD EPYC).", "Our DFT code, PBEsol+U relaxation (22 atoms, 45 k-points, spin-polarised, 5 steps): 11 s on 16 vCPUs (AMD EPYC).", "Our DFT code, PBEsol+U single point with band energies, 2 runs (22 atoms, 144 k-points, spin-polarised): 15 s (bands at 54 k-points) and 16 s (bands at 35 k-points) on 16 vCPUs (AMD EPYC).", "Our DFT code, PBEsol+U DFPT permittivity and Born charges with their ground state (22 atoms, 45 k-points, further k-points of its own for the field's response, spin-polarised): 40 s on 16 vCPUs (AMD EPYC).", "phonopy, phonon spectrum and thermal properties from given force constants (22 atoms): 6 s on 4 vCPUs (AMD EPYC).", "phonopy, phonon density of states from given force constants (22 atoms): 3 s on 4 vCPUs (AMD EPYC).", "Together these used 18 vCPU-hours."]}}